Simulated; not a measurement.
{"property": "formation energy and charge levels of a defect in a 2D semiconductor or insulator", "host": "monolayer h-BN (honeycomb)", "formula": "BN", "defect": "C on a site of B", "symbol": "C_B", "series": ["Atoms on a site of B, in monolayer h-BN, with what is put in changing", "Monolayers with C on the site of a cation, with the host changing"], "method": "Plane-wave PAW DFT in our DFT code, on a free-standing monolayer that repeats only in its plane, with no symmetry and no vibrations. r²SCAN+rVV10 made 48 rough relaxations in a cell of 50 sites at one k-point, from different sites, remade bonds, random moves and net spins, and from the lowest neutral shapes among 120 relaxations in the learned potential PET-MAD and in another. r²SCAN+rVV10 relaxed the lowest few at each charge in the main cell of 162 sites at Γ, and HSE06, which has no dispersion here, relaxed the lowest few of those, and each charge's shape at the next. r²SCAN+rVV10 also tried HSE06's lowest. rev-vdW-DF2 relaxed only r²SCAN+rVV10's lowest, or failing that HSE06's. Each of these three functionals has its own lattice, which is held. Forces were brought under 0.025 eV/Å. The charges from −2 to +2 were tried. The screened hybrid is a single point on HSE06's structure. It is r²SCAN with a share of exact exchange that follows the sheet's calculated screening, from 18% at short range to 100% at long range. Spin–orbit coupling is only in the values that name it, which are single points with any moment along the normal. Each listed charge's lowest state in the main cell was tested by our DFT code's search for lower electronic states. A charged cell is corrected to a lone defect by our own form of the dielectric-slab correction (after Komsa and others, Phys. Rev. X 4, 031044), with r²SCAN+rVV10's static polarisabilities and the far atoms' potentials.", "lab_check_and_known_error": "This kind missed its lab check for levels, sites and ionisation energies, and passed it for the type of doping. The levels were measured by tunnelling in Mo and W dichalcogenides on substrates, while these sheets are free, and are themselves uncertain by 0.1 to 0.35 eV. With spin–orbit shifts added, HSE06's one-electron levels missed 21 measured depths by 0.30 eV on average (14% of the gap, against a mark of 10%), mostly by being shallower, and ordered 87% of clearly different pairs rightly. Its charge transition levels missed 12 by 0.29 eV (15%), the screened hybrid's by 0.27 (14%), and both ordered only 55% rightly. HSE06 had the measured type of doping in 24 of 26 cases, and the site, shape or spin in 10 of 14, some of them measured on thicker crystals, and two hosts' ionisation energies missed by 3% on average. Before doubtful measurements were set aside those were 25 of 29, 10 of 15 and, for three hosts, 6%. No formation energy was checked against a measurement. In r²SCAN+rVV10, and mostly in Mo and W dichalcogenides, a cell about twice as large moved formation energies and levels by 0.02 eV on average (under 1% of the mean energy or gap), though a shallow carrier's can move by 0.2. In that functional VASP repeated 49 formation energies to 0.02 eV on average (0.7% of their mean size), and 99 levels to under 0.01 eV (0.3% of the gap). In 59 cases from across this kind, a search with three times the starts found an HSE06 state that was over 0.1 eV lower (4% of a typical gap) at 10 of 195 charges, by up to 0.85 eV, though at none in a Mo or W dichalcogenide.", "definitions": "A defect counts as named while its guests stay near their sites and no other atom leaves its own by most of a bond. Other defects of the same atoms, such as swaps, weren't searched in full. Charge transition levels are thermodynamic, between the lowest shapes and spins found at each charge, and include the weakly screened energy of charging a sheet in vacuum. Of the band gaps, only the screened hybrid's and G₀W₀'s have that energy too, so a level just beyond another method's edge (a negative depth) can be inside a free sheet's gap. The screened hybrid's depths can be a few tenths of an eV too large, as its gap is mostly wider than G₀W₀'s and lacks spin–orbit coupling. A substrate or a dielectric would narrow the gap, and make donors and acceptors shallower. A carrier spreads over the cell if its mean weight on the outer half of the atoms is over 60% of that on all. A charge that is only such a carrier isn't counted, and a method that doesn't hold a charge has no value for its levels. A defect that is positive at mid-gap acts as a donor, and one that is negative as an acceptor, while a neutral one may still be a deep trap. There two charges are given where a level lies within 0.1 eV, and a neutral defect's spread carrier counts as given up. The screening length is 2π times the in-plane polarisability. One-electron levels are Kohn–Sham eigenvalues above that method's valence band, aligned by the far atoms with no charge correction. They're among the ten bands on either side of the last filled one, less those that spread over the cell. Without spin or spin–orbit coupling each holds two electrons. HSE06's solid reservoirs have r²SCAN+rVV10's cells, which are scaled to its own minimum unless they hold layers, chains or molecules. In a limit that is rich in one of the host's elements, the monolayer sets the other's, and no further compound is considered. A method in which the monolayer is unstable against its elements has no such limits. Heights count from the bent sheet, and nearest atoms are in Å from the defect's middle, with z along the normal. Moments are Hirshfeld's. A small v is a vacancy.", "notes": ["The bottom of this sheet's conduction band is a weakly bound state near the vacuum level, so depths from it are less sure.", "At the charge +2, r²SCAN+rVV10 didn't hold a further hole at the defect.", "At the charge -2, r²SCAN+rVV10 didn't hold a further electron at the defect."], "host_values": {"lattice_constants_Å": {"HSE06": [2.495], "r²SCAN+rVV10": [2.499], "rev-vdW-DF2": [2.509]}, "bonds_in_HSE06_Å": {"B–N": [1.44]}, "band_gap_eV": {"HSE06": 5.67, "screened hybrid": 7.72, "r²SCAN+rVV10": 5.21, "rev-vdW-DF2": 4.36, "r²SCAN+rVV10 with spin–orbit coupling": 5.21, "G₀W₀ from r²SCAN, on HSE06's structure": 7.34}, "valence_band_from_the_vacuum_eV": {"HSE06": -6.57, "screened hybrid": -7.85, "r²SCAN+rVV10": -6.04, "rev-vdW-DF2": -5.97, "r²SCAN+rVV10 with spin–orbit coupling": -6.04}, "static_screening_length_in_r²SCAN+rVV10_Å": 8.6, "formation_energy_eV_per_formula_unit": {"HSE06": -2.67, "r²SCAN+rVV10": -2.69, "rev-vdW-DF2": -2.55}}, "formation_energy_when_neutral_eV": {"from graphite and α-B": {"HSE06": 4.44, "r²SCAN+rVV10": 4.47, "rev-vdW-DF2": 4.31}, "on the two limits": "They are lower bounds, since a guest's own compounds with the host's elements may form first, which can raise them by several eV.", "B-rich, with C from graphite": {"HSE06": 4.44, "r²SCAN+rVV10": 4.47, "rev-vdW-DF2": 4.31}, "N-rich, with C from graphite": {"HSE06": 1.77, "r²SCAN+rVV10": 1.78, "rev-vdW-DF2": 1.76}}, "charge_with_the_Fermi_level_at_mid_gap": {"HSE06": "+1", "screened hybrid": "+1", "r²SCAN+rVV10": "0", "rev-vdW-DF2": "+1 or 0"}, "charges_stable_within_the_gap": {"HSE06": [1, 0], "screened hybrid": [1, 0, -1]}, "charge_transition_levels": [{"transition": "(+1/0)", "from_the_vacuum_eV": {"HSE06": -3.54, "screened hybrid": -3.68, "r²SCAN+rVV10": -3.57, "rev-vdW-DF2": -3.73, "r²SCAN+rVV10 with spin–orbit coupling": -3.57}, "above_the_valence_band_eV": {"HSE06": 3.02, "screened hybrid": 4.17, "r²SCAN+rVV10": 2.47, "rev-vdW-DF2": 2.24, "r²SCAN+rVV10 with spin–orbit coupling": 2.47}, "below_the_conduction_band_eV": {"HSE06": 2.64, "screened hybrid": 3.55, "r²SCAN+rVV10": 2.73, "rev-vdW-DF2": 2.12, "r²SCAN+rVV10 with spin–orbit coupling": 2.73}}, {"transition": "(0/-1)", "caution": "Some of these results are doubtful; see the notes after them.", "from_the_vacuum_eV": {"HSE06": -0.71, "screened hybrid": -0.64, "r²SCAN+rVV10": -0.79, "rev-vdW-DF2": -1.29, "r²SCAN+rVV10 with spin–orbit coupling": -0.79}, "above_the_valence_band_eV": {"HSE06": 5.86, "screened hybrid": 7.21, "r²SCAN+rVV10": 5.25, "rev-vdW-DF2": 4.68, "r²SCAN+rVV10 with spin–orbit coupling": 5.25}, "below_the_conduction_band_eV": {"HSE06": -0.19, "screened hybrid": 0.51, "r²SCAN+rVV10": -0.05, "rev-vdW-DF2": -0.32, "r²SCAN+rVV10 with spin–orbit coupling": -0.05}, "notes_on_the_results": {"caution": ["In r²SCAN+rVV10, rev-vdW-DF2 and r²SCAN+rVV10 with spin–orbit coupling electrons reach far into the cell's vacuum, so that state may not be bound."]}}], "agreement_of_the_methods": "HSE06, r²SCAN+rVV10 and rev-vdW-DF2 agree on the sign of the formation energy from the elements, and span 0.16 eV, or 4% of the largest. HSE06, screened hybrid, r²SCAN+rVV10 and rev-vdW-DF2 disagree on its charge at mid-gap, though a level lies close to there. From the vacuum, the 4 functionals' (+1/0) levels span 0.19 eV, or 3% of HSE06's gap. From the vacuum, the 4 functionals' (0/-1) levels span 0.65 eV, or 11% of HSE06's gap.", "states": [{"charge": 1, "method": "HSE06", "net_spin_μB": 0, "structure": "One C lies on a site of B, with 3 N at 1.36 Å. The sheet bends by 0.2 Å across the cell.", "Bader_charges_e": ["C +1.52"], "one_electron_levels_in_the_gap_eV": {"HSE06": ["3.81: empty, 37% on N, 36% on C, 27% on B", "5.53: empty, 51% on N, 44% on B, 6% on C", "5.58 (×3): empty, 74% on B, 26% on N"], "r²SCAN+rVV10 with spin–orbit coupling": ["2.98 (×2): empty", "4.83 (×6): empty", "5.07 (×2): empty", "5.16 (×2): empty", "5.20 (×4): empty"]}, "charge_correction_eV": 0.88, "nearest_atoms": ["C 0.00 0.00 0.04", "N 0.00 1.36 0.03", "N 1.18 -0.68 0.02", "N -1.18 -0.68 0.05", "B -1.26 2.15 0.05", "B 1.23 -2.17 0.01", "B 2.49 0.02 0.01", "B 1.26 2.15 0.01", "B -1.23 -2.17 0.05", "B -2.49 0.02 0.08", "N 2.49 1.44 0.00", "N -2.49 1.44 0.08", "N 0.00 -2.88 0.03"]}, {"charge": 0, "method": "HSE06", "net_spin_μB": 1, "structure": "One C lies 0.21 Å along the normal from a site of B, with 3 N at 1.41 Å.", "largest_moments_μB": ["C 0.48", "N 0.07", "N 0.07", "N 0.07"], "Bader_charges_e": ["C +1.16"], "one_electron_levels_in_the_gap_eV": {"HSE06": ["3.29: up, filled, 40% on C, 39% on N, 21% on B", "5.57: down, empty, 40% on B, 33% on N, 27% on C"], "r²SCAN+rVV10 with spin–orbit coupling": ["3.12: filled", "4.88: empty"]}, "nearest_atoms": ["C 0.00 0.00 0.30", "N 0.00 1.40 0.11", "N 1.21 -0.70 0.11", "N -1.21 -0.70 0.11", "B 1.24 -2.15 0.07", "B 2.48 0.00 0.08", "B -1.23 -2.15 0.07", "B -1.24 2.14 0.08", "B 1.24 2.14 0.07", "B -2.48 0.00 0.08", "N 0.00 -2.88 0.08", "N 2.49 1.44 0.09", "N -2.49 1.44 0.10"]}, {"charge": -1, "method": "HSE06", "net_spin_μB": 0, "structure": "One C lies 0.52 Å along the normal from a site of B, with 3 N at 1.47 Å. The sheet bends by 0.2 Å across the cell.", "Bader_charges_e": ["C +0.75"], "one_electron_levels_in_the_gap_eV": {"HSE06": ["0.43 (×2): filled, 85% on N, 14% on B", "4.67: filled, 50% on C, 29% on N, 21% on B"], "r²SCAN+rVV10 with spin–orbit coupling": ["0.43 (×4): filled", "4.37 (×2): filled"]}, "charge_correction_eV": 0.94, "nearest_atoms": ["C 0.00 0.00 0.70", "N 0.00 1.40 0.23", "N -1.21 -0.70 0.23", "N 1.21 -0.70 0.23", "B -1.22 2.13 0.15", "B 1.23 -2.12 0.15", "B 2.45 -0.01 0.15", "B 1.22 2.13 0.15", "B -2.45 -0.01 0.15", "B -1.23 -2.12 0.15", "N 2.49 1.44 0.19", "N -2.49 1.44 0.19", "N 0.00 -2.88 0.19"]}], "run_times": ["r²SCAN+rVV10 single point in our DFT code (50 atoms): 9 s on 4 vCPUs (AMD EPYC).", "r²SCAN+rVV10 rough relaxations of the search, up to eight in turn, in our DFT code, 12 runs (50 atoms): 15 to 2,027 s each on 4 vCPUs (AMD EPYC, Intel Xeon).", "relaxations with a learned potential, and not DFT (50 atoms): 37 s on one shared H100.", "relaxations with the learned potential PET-MAD, and not DFT (50 atoms): 330 s on 16 vCPUs (Intel Xeon).", "r²SCAN+rVV10 single point in our DFT code, 5 runs (162 atoms): 28 to 59 s each on 16 vCPUs (AMD EPYC).", "r²SCAN+rVV10 relaxation in our DFT code, 6 runs (162 atoms): 52 to 4,584 s each on 16 vCPUs (AMD EPYC, Intel Xeon).", "HSE06 single point in our DFT code (162 atoms): 16 s on one H200.", "HSE06 relaxation in our DFT code, 3 runs (162 atoms): 19 to 23 s each on one H200.", "HSE06 search for a lower electronic state in our DFT code (162 atoms): 29 s on one H100.", "r²SCAN+rVV10 search for a lower electronic state in our DFT code, 3 runs (162 atoms): 75 to 106 s each on 16 vCPUs (AMD EPYC).", "screened hybrid single point in our DFT code (162 atoms): 33 s on one H200.", "screened hybrid single point with a search for a lower electronic state in our DFT code, 3 runs (162 atoms): 37 to 76 s each on one H200.", "rev-vdW-DF2 single point in our DFT code (162 atoms): 27 s on 16 vCPUs (AMD EPYC).", "rev-vdW-DF2 relaxation with a search for a lower electronic state in our DFT code, 3 runs (162 atoms): 59 to 146 s each on 16 vCPUs (AMD EPYC).", "r²SCAN+rVV10 spin–orbit single point in our DFT code (162 atoms): 14 s on one H200.", "r²SCAN+rVV10 spin–orbit single point with a search for a lower electronic state in our DFT code, 3 runs (162 atoms): 14 to 27 s each on one H200.", "HSE06 search for a lower electronic state in our DFT code, 2 runs (162 atoms): 28 to 36 s each on one H200."]}